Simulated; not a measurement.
{"formula": "Ba3Gd2P4S16", "space_group": "Pbcn", "property": "a calculation that gave no result", "of": "relaxed structure and ground state", "method": {"name": "optB86b-vdW", "program": "VASP 6.6.1", "in_general": "The crystal is relaxed with density functional theory in VASP, a plane-wave PAW code, using optB86b-vdW, a nonlocal van der Waals functional, with spin. DFT starts from a learned potential's guess (PET-MAD or PET-OMat) where that lies near the starting structure, and from the starting structure too where the guess goes far. A few collinear magnetic orders are tried wherever a moment survives, and the relaxation keeps the starting symmetry unless such an order lowers it. All this is at 0 K, for perfectly ordered crystals, without zero-point energy, spin–orbit coupling or a Hubbard U. VASP gives the energies, forces and stresses, and our own optimiser moves the atoms and the cell, with the stress corrected for the finite cutoff."}, "notes": ["Its times may leave out other runs that it had begun."], "structure": {"relaxed_in": null, "starting_structure": "a measured one from the Crystallography Open Database", "before_relaxation": {"space_group": "Pbcn", "cell": {"a": 19.127, "b": 10.28, "c": 12.648}, "sites": [["Ba", "4c", 0, 0.1196, 0.25], ["Ba", "8d", 0.2279, 0.2108, 0.6111], ["Gd", "8d", 0.0737, 0.3714, 0.8871], ["P", "8d", 0.1032, 0.4957, 0.1396], ["P", "8d", 0.131, 0.0597, 0.9517], ["S", "8d", 0.0167, 0.3871, 0.1005], ["S", "8d", 0.032, 0.1165, 0.9139], ["S", "8d", 0.0699, 0.3188, 0.6674], ["S", "8d", 0.1464, 0.0685, 0.1126], ["S", "8d", 0.1505, 0.1185, 0.3946], ["S", "8d", 0.1529, 0.4325, 0.2688], ["S", "8d", 0.1688, 0.4931, 0.5148], ["S", "8d", 0.193, 0.205, 0.8859]]}}, "notes_on_the_results": {"notes": ["It was stopped before it finished."]}, "run_times": {"this_calculation": ["The learned potential PET-OMat, first guess at the structure, which DFT may not use (100 atoms): 11 s on 4 vCPUs (AMD EPYC).", "VASP, optB86b-vdW single point, 8 runs (100 atoms, spin-polarised): from 35 min (4 k-points, light settings) to 2.1 h (12 k-points) on 32 vCPUs, summing to 8.0 h.", "The learned potential PET-OMat, finite-difference Hessian to precondition DFT's relaxation (100 atoms): 26 s on 4 vCPUs (AMD EPYC).", "VASP, optB86b-vdW relaxation (100 atoms, 4 k-points, spin-polarised, 4 steps): 3.2 h on 32 vCPUs (AMD EPYC).", "VASP, optB86b-vdW single point with band energies, unfinished (100 atoms, 12 k-points, spin-polarised): 10 h on 32 vCPUs (AMD EPYC).", "Together these used 679 vCPU-hours."]}}